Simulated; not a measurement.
{"formula": "Ti4AlSnC2", "space_group": "P-6m2", "property": "orbital make-up of the electronic states", "method": {"name": "r²SCAN, with Löwdin's projections of the states", "program": "our DFT code", "known_error": "In our tests on 61 crystals, our DFT code and VASP agreed within 0.05 eV on a centre and 1 point on a share nine times in ten, but another choice of orbitals often changes a share by 10 to 60% of itself, and typically moves a centre by 0.1 eV, or by 0.3 for an early metal's d and 0.7 for a metal's p."}, "notes": ["Our DFT code projects the states on free atoms' orbitals, made orthogonal by Löwdin's method, and our own script averages over energy, so counts and shares are approximate.", "A shell's centre is the mean energy of the middle 80% of its filled states, over all its element's atoms, and its marks are the means around their 10% and 90% points. Its count includes its share of the bonds, so a formally empty shell has one too.", "Energies are from the Fermi level, and states are counted down to −17 eV. A shell may have gaps between its marks, so its centre is a mean and needn't be a level. Weight in a distant band can pull a mark far out, and the centre too.", "Densities of states are of both spins, and are converged to about 5%, except beside narrow peaks and in dips. Those at the Fermi level are averaged over about 0.1 eV, so beside a steep edge they take in its tail.", "The rest of the states lies in shells that aren't named, such as most elements' outer s, or in no orbital, as between the atoms. Most metals' empty p shells aren't projected on, so their neighbours' counts and shares take in part of that weight.", "These states are calculated without spin–orbit coupling, which would split Sn 5p."], "caution": "The crystal's structure or ground state is in some doubt; see the notes after the results.", "structure": {"cell": {"a": 3.112, "c": 13.702}, "sites": [["Ti", "2g", 0, 0, 0.329], ["Ti", "2h", "1/3", "2/3", 0.1644], ["Al", "1a", 0, 0, 0], ["Sn", "1d", "1/3", "2/3", 0.5], ["C", "2i", "2/3", "1/3", 0.2472]], "relaxed_in": "r²SCAN", "starting_structure": "a calculated one from the Open Quantum Materials Database"}, "values": {"filled_shells": {"Ti 3d": {"electrons_per_atom": 2.8, "centre_eV": -2.44, "lower_mark_eV": -6.5, "upper_mark_eV": -0.5}, "Al 3p": {"electrons_per_atom": 2.3, "centre_eV": -2.49, "lower_mark_eV": -6.2, "upper_mark_eV": -0.9}, "Sn 5s": {"electrons_per_atom": 1.4, "centre_eV": -7.88, "lower_mark_eV": -11.0, "upper_mark_eV": -3.2}, "Sn 5p": {"electrons_per_atom": 2.9, "centre_eV": null, "lower_mark_eV": null, "upper_mark_eV": -1.6}, "C 2p": {"electrons_per_atom": 3.4, "centre_eV": -3.61, "lower_mark_eV": -5.0, "upper_mark_eV": -2.6}}, "states_at_the_fermi_level_per_eV_per_atom": 0.35, "mean_states_per_eV_per_atom_in_ranges_from_the_fermi_level": {"−1.5 to 0 eV": 0.52, "−0.3 to 0 eV": 0.31, "0 to 0.3 eV": 0.39, "0 to 1.5 eV": 0.65}, "shares_at_the_fermi_level_percent": {"Ti 3d": 81, "Sn 5p": 6, "Al 3p": 5, "C 2p": 2, "Sn 5s": 1, "the rest": 5}, "states_at_the_fermi_level_per_eV_per_atom_of_its_element": {"Ti 3d": 0.57, "Al 3p": 0.15, "Sn 5s": 0.019, "Sn 5p": 0.17, "C 2p": 0.03}}, "ground_state": {"method": "r²SCAN", "program": "our DFT code", "energy_above_hull_meV_per_atom": 28, "magnetic_order": "none"}, "notes_on_the_results": {"notes": ["Part of Sn 5p lies far down, among the s bands, which pull its lower mark down to −8.7 eV, and can pull its centre too, which comes out at −3.78 eV, so neither is given as a value.", "Within 1.5 eV of the Fermi level the density of states, per eV and atom and averaged over about 0.1 eV, is highest (1.11) at +1.45 eV. Within 1.5 eV of the Fermi level it is lowest (0.30) at −0.20 eV.", "The remaining notes are on the crystal's structure and ground state.", "Another structure of this formula, one from our own calculations in space group Pmmn, lies 27 meV per atom below the crystal."]}, "run_times": {"this_property": ["Our DFT code, r²SCAN single point with density of states (8 atoms, 507 k-points, 2,880-point k-mesh for the density of states): 41 s on 4 vCPUs (AMD EPYC)."]}}